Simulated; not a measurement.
{"formula": "Sr8Ag2Ge", "space_group": "Cm", "property": "Bader charges", "method": {"name": "r²SCAN, with Bader's analysis of the density", "program": "our DFT code", "known_error": "In our tests on over 100 crystals, our DFT code's and VASP's mean charges of an element differed by 0.01 e in the median, and by about 0.3 e at most, in perchlorates, where our DFT code's match a calculation with all the electrons."}, "notes": ["Sites are numbered by element in the order of the structure's list, and are given only where an element's atoms differ by 0.05 e or more.", "A Bader charge is not an oxidation state: in a salt it's usually smaller, and in an alloy it also counts how the atoms share the space.", "Our own script averages the atoms' charges, and gives any maximum of the density on a bond between two like atoms of a non-metal or metalloid to those atoms.", "Electrons between the atoms, as in an electride, count as an atom's unless the density has a maximum there."], "caution": "The crystal's structure or ground state is in some doubt; see the notes after the results.", "values": {"mean_charges_e": {"Sr": 0.95, "Ag": -2.48, "Ge": -2.64}, "charges_of_unlike_sites_e": {"Sr1": 1.11, "Sr2": 1.12, "Sr3": 1.04, "Sr4": 0.75, "Sr5": 0.89}, "mean_basin_volumes_Å3": {"Sr": 33.7, "Ag": 67.3, "Ge": 58.4}}, "structure": {"cell": {"a": 9.515, "b": 14.311, "c": 7.302, "beta": 111.5}, "sites": [["Sr", "2a", 0, 0, 0], ["Sr", "2a", 0.3081, 0, 0.6286], ["Sr", "4b", 0.1412, 0.306, 0.7846], ["Sr", "4b", 0.3628, 0.3716, 0.3941], ["Sr", "4b", 0.4392, 0.1336, 0.175], ["Ag", "4b", 0.1726, 0.1848, 0.3467], ["Ge", "2a", 0.6514, 0, 0.0251]], "relaxed_in": "r²SCAN", "starting_structure": "a calculated one from the Alexandria database"}, "ground_state": {"method": "r²SCAN", "program": "our DFT code", "energy_above_hull_meV_per_atom": 104, "magnetic_order": "none", "kind_of_order_is_decided_in_this_method": false}, "notes_on_the_results": {"notes": ["The remaining notes are on the crystal's structure and ground state.", "A rougher run with a net moment of 1 μB held in the primitive cell lay 6.2 meV per atom lower, so a state with moments probably lies lower."]}, "run_times": {"this_property": ["Our DFT code, r²SCAN single point with Bader charges (11 atoms, 192 k-points): 26 s on 16 vCPUs (AMD EPYC)."]}}